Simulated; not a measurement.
{"property": "capture of carriers at a defect's level", "host": "α-quartz SiO₂", "formula": "SiO2", "space_group": "P3_221", "defect": "Hf on a site of Si next to an interstitial K", "symbol": "Hf_Si–K_i", "level": "(0/-1)", "series": ["Capture at the levels of Hf_Si–K_i in α-quartz SiO₂", "Capture at the (0/-1) level of Hf_Si in α-quartz SiO₂, alone and with a neighbouring defect", "Capture at the (0/-1) level of K_i in α-quartz SiO₂, alone and with a neighbouring defect"], "method": "Every value is calculated by DFT, and not measured, in our plane-wave PAW DFT code. Each is under its method's name: the screened hybrid HSE06; DD-r²SCAN, which is r²SCAN with a share of 1/ε∞ = 0.417 of unscreened exact exchange; the middle-range hybrid HISS; or plain r²SCAN, whose gap is too narrow. The cell has 144 sites, on r²SCAN's lattice, with one mean-value k-point and smooth cutoffs centred on 510 eV (HSE06 and HISS) and 540 eV (DD-r²SCAN and r²SCAN). Each charge's start came from a search of many sites, shapes and spins in r²SCAN and HSE06, on an earlier build. HSE06 relaxed those starts. To find two states that a downhill path joins, one charge's structure is then given the other charge and relaxed. Each method relaxed both states at those spins, and followed each along the line through the minima, with closed shells kept unpolarised. Lower electronic states were searched for at both minima's structures, and not at the other points. The points take a looser SCF tolerance than the default, which moved a test's energy by under 0.2 meV. Where the carrier leaves its orbital on the defect, the difference of the two curves is extended as a straight line. Levels have Kumagai and Oba's correction (Phys. Rev. B 89, 195205), and count from that method's own band edges. The ions beyond the cell are added, as a second vibration that a point charge displaces, to the relaxation energies, Huang–Rhys factors, light, barriers and cross-sections. Cross-sections follow Alkauskas, Yan and Van de Walle (Phys. Rev. B 90, 075202), on each method's anharmonic curves. All take HSE06's electron–phonon coupling with the bands within 26 meV of the edge, uncorrected for the cell's charge, and a point charge's Sommerfeld factor at HSE06's harmonic mean mass. That analysis is by our own code. There is no spin–orbit coupling, dispersion term, vibrational entropy or narrowing of the gap by vibrations.", "lab_check": {"result": "This kind missed most of the marks that were set before it was compared with measurements. Only its levels passed. The figures are HSE06's, mostly for Si, Ge and GaN, and no gate oxide or silicon nitride was checked.", "levels": "Passed in HSE06 and DD-r²SCAN, and missed in the other two. 55 of 57 were found, and missed by 0.13 eV on average (10% of the gap), and by up to 0.67. DD-r²SCAN's missed by 0.13, HISS's by 0.18 and r²SCAN's by 0.28. Differences within a host missed by 0.14 eV, which is 90% of their mean size, though those over 0.2 eV had the right sign in 93% of pairs. The only three in oxides (Ga₂O₃ and ZnO) were all about 0.4 eV too shallow (34 to 71% of their depth). HSE06's gaps of GaN and AlN are 8% too narrow, and the other hybrids' 5 to 16% too wide. Oxides' gaps may be further off.", "relaxation_energies": "Missed. 20 were too large by 0.17 eV on average (53% of the measured mean), as an offset and not a factor, and the other hybrids' were larger still. In GaN about 0.07 eV of that comes from how the measured ones are defined. Changes within a host were good to 28%, and those over 0.1 eV had the right sign in 96% of pairs. Ten phonon energies were 37% too low, largely as they leave out the ions beyond the cell.", "light": "Missed. All 16 energies were too low, by 0.45 eV on average (17%; DD-r²SCAN's missed by 12% and HISS's by 11%) and by up to 1.3 in ZnO, though changes over 0.2 eV within a host all had the right sign. Ten widths in GaN were within 11% on average, but their order was unreliable.", "cross_sections": "Missed badly. 30 of 44 got a value. The 16 that release under three times their relaxation energy were off by a median factor of 10, and by up to 10⁵. The other 14 were off by a median factor of about 6,000, and by up to 10¹⁰ or more, nearly all too low, as were all 7 at attractive centres.", "barriers": "Missed. The cross-sections' own had a value for only 11, which missed by 0.02 eV on average, or as much as their size. Of the 16 classical barriers on the curves, 8 were under 0.1 eV, and the rest were 0.12 to 2.3 eV. So a high barrier or a small cross-section here doesn't show that the real capture is slow."}, "known_error": "A random sample, of 69 levels of 25 defects, was repeated in HSE06 in a cell about twice as large, at one k-point. In gaps over 2 eV the levels moved by 0.3% of the gap on average, the relaxation energies by 1.5% of their mean and the barriers by 5% of theirs. In narrower gaps those were 1.3%, 7% and 27%, the last mostly in a few cases. Cross-sections typically moved under twofold, but at worst by over 10⁵ (in Ge). By the later, fuller set of those repeats, about one in nine distances between the minima, and one in seven Huang–Rhys factors, moved by 10% or more. Searching 26 crossings in all coordinates changed their barriers by about 20% of their mean, and lowered 5 by over 0.1 eV. In a small cell, VASP's HSE06 repeated 172 sums of the two relaxation energies to 0.3% of their mean in the wider gaps, and to 0.5% in the narrower. In one more it ended in another electronic state, and was 55% higher. A barrier that rests on an extended curve is rough. Searching 61 defects again, with three times the random moves, found a lower state at 7 of their 183 stable charges (4%).", "definitions": "Q is the mass-weighted distance along the straight line from the higher charge's minimum (x = 0) to the lower's (x = 1). A charge's relaxation energy is its energy at the other's structure above its own minimum. Its phonon energy is from the cell's curvature along Q about that minimum, and its Huang–Rhys factor counts the phonons in its relaxation. A barrier on the curves is the least classical energy at which the two states meet, with the carrier at its band's edge. Tunnelling or a crossing off the line can make a real activation energy far lower, and a repulsive centre's field adds to it. Marcus's is (released − λ)²/4λ, for the mean relaxation energy λ, where the two are within twofold. A capture is inverted if it releases more than the final charge's relaxation energy. Light's energies are vertical ones, between the level and that band's edge. They're given where they lie in the gap and both charges keep the carrier on the defect, and don't show that it glows. A width is at half height, for a Gaussian. It takes one vibration along the line for all those in the cell, and so is narrower than they would give wherever soft and stiff ones both take part. A cross-section is for direct capture by many phonons alone, into one final structure, and is the coefficient over √(3kT/m), with the density-of-states mass. It leaves out capture through excited or hydrogen-like states, other vibrations, Auger capture and light, so a real one can be far larger. The carrier is taken to be in its band, though many oxides trap holes by themselves. A host's atom between the sites, with an empty site beside it, has sometimes just swung aside by about 1 Å, with its bonds whole. A small v is a vacancy.", "notes_with_values_in_HSE06_unless_they_name_another_method": ["Some of these results are doubtful; see the notes after them."], "band_gap_eV": {"HSE06": 7.82, "DD-r²SCAN": 10.58, "HISS": 8.97, "r²SCAN": 6.61}, "level_above_valence_band_eV": {"HSE06": 5.93, "DD-r²SCAN": 8.04, "HISS": 6.84, "r²SCAN": 5.12}, "distance_between_the_minima_u½Å": {"HSE06": 12.36, "DD-r²SCAN": 13.24, "HISS": 12.88, "r²SCAN": 12.41}, "longest_move_of_an_atom_Å": {"HSE06": 1.41, "DD-r²SCAN": 1.54, "HISS": 1.5, "r²SCAN": 1.43}, "part_of_each_relaxation_energy_from_ions_beyond_the_cell_eV": 0.33, "states": [{"charge": 0, "net_spin_μB": 1, "structure_in_HSE06": "One O lies between the sites, with 2 Si at 1.59 to 1.60 Å. One O lies between the sites, with 1 Si at 1.58 Å, 1 Hf at 2.03 Å and 1 K at 2.48 Å. One K lies between the sites, with 8 O at 2.48 to 3.09 Å, 3 Si at 3.01 to 3.06 Å and 1 Hf at 3.06 Å. One Hf lies 0.48 Å from a 4-fold site of Si, with 4 O at 1.97 to 2.03 Å. A 2-fold site of O is empty, 1.08 Å from the O, 1.68 Å from the O and 3.50 Å from the K. A 2-fold site of O is empty, 3.48 Å from the O, 1.13 Å from the O and 1.53 Å from the K. The two empty sites are 2.62 Å apart. Only an atom's twelve nearest neighbours are counted, and others may be as near as the last.", "relaxation_energy_eV": {"HSE06": 3.05, "DD-r²SCAN": 3.67, "HISS": 3.46, "r²SCAN": 2.84}, "phonon_energy_meV": {"HSE06": 34, "DD-r²SCAN": 38, "HISS": 37, "r²SCAN": 31}, "Huang_Rhys_factor": {"HSE06": 83.0, "DD-r²SCAN": 90.0, "HISS": 87.0, "r²SCAN": 83.0}}, {"charge": -1, "net_spin_μB": 0, "structure_in_HSE06": "One O lies between the sites, with 1 Si at 1.72 Å and 1 Hf at 1.89 Å. One K lies between the sites, with 8 O at 2.37 to 3.04 Å and 1 Si at 2.97 Å. One Hf lies 0.77 Å from a 4-fold site of Si, with 4 O at 1.89 to 2.10 Å. A 2-fold site of O is empty, 1.69 Å from the O, 3.10 Å from the K and 1.24 Å from the Hf.", "relaxation_is_a_rough_one_from_an_extended_curve_in": "r²SCAN", "relaxation_energy_eV": {"HSE06": 2.62, "DD-r²SCAN": 2.66, "HISS": 2.74, "r²SCAN": 2.53}, "phonon_energy_meV": {"HSE06": 40, "DD-r²SCAN": 40, "HISS": 40, "r²SCAN": 38}, "Huang_Rhys_factor": {"HSE06": 60.0, "DD-r²SCAN": 61.0, "HISS": 63.0, "r²SCAN": 60.0}}], "electron_capture": {"reaction": "Hf_Si–K_i(0) + e⁻ → Hf_Si–K_i(-1)", "centre": "neutral", "energy_released_eV": {"HSE06": 1.9, "DD-r²SCAN": 2.54, "HISS": 2.13, "r²SCAN": 1.49}, "barrier_rests_on_an_extended_curve_in": "r²SCAN", "barrier_on_the_curves_eV": {"DD-r²SCAN": 0.01}, "Marcus's_barrier_eV": {"HSE06": 0.08, "DD-r²SCAN": 0.03, "HISS": 0.08, "r²SCAN": 0.13}, "absorbed_light_that_frees_the_carrier_eV": {"HSE06": 4.94, "DD-r²SCAN": 6.21, "HISS": 5.59, "r²SCAN": 4.33}, "direct_multiphonon_cross_section_at_300_K_cm²": {"HSE06": 8.8e-19, "HISS": 4.3e-18, "r²SCAN": 2.6e-24}, "its_range_among_the_hybrids_in_decades": 0.7, "in_HSE06": {"coupling_eV_per_u½Å": 0.04, "coupling_taken_at": "Hf_Si–K_i(-1)", "Sommerfeld_factor_at_300_K": 1.0, "coefficient_at_300_K_cm³_per_s": 1.5e-11, "cross_section_cm²": {"150 K": "under 1e-24", "450 K": 7.8e-17}, "its_activation_energy_near_300_K_eV": 0.35}}, "hole_capture": {"reaction": "Hf_Si–K_i(-1) + h⁺ → Hf_Si–K_i(0)", "centre": "attractive", "energy_released_eV": {"HSE06": 5.93, "DD-r²SCAN": 8.04, "HISS": 6.84, "r²SCAN": 5.12}, "barrier_on_the_curves_eV": {"HSE06": "over 2.5", "DD-r²SCAN": "over 2.5", "HISS": "over 2.5", "r²SCAN": "over 2.5"}, "Marcus's_barrier_eV": {"HSE06": 0.85, "DD-r²SCAN": 1.88, "HISS": 1.13, "r²SCAN": 0.55}, "emitted_light_eV": {"HSE06": 2.88, "DD-r²SCAN": 4.37, "HISS": 3.38, "r²SCAN": 2.28}, "its_width_at_0_K_eV": {"HSE06": 0.53, "DD-r²SCAN": 0.53, "HISS": 0.53, "r²SCAN": 0.52}, "doubts_on_the_cross_section": "An attractive centre often captures much faster through its hydrogen-like states.", "direct_multiphonon_cross_section_at_300_K_cm²": {"HSE06": "under 1e-24", "HISS": "under 1e-24", "r²SCAN": "under 1e-24"}, "in_HSE06": {"coupling_eV_per_u½Å": 0.01, "coupling_taken_at": "Hf_Si–K_i(-1)", "Sommerfeld_factor_at_300_K": 63.0}}, "agreement_between_methods": {"the_level_lies": {"in the gap's upper half": "HSE06, DD-r²SCAN, HISS and r²SCAN"}, "the_lower_barrier_on_the_curves_is": {"the electron's": "HSE06, DD-r²SCAN, HISS and r²SCAN"}, "the_electron's_capture_is": {"not inverted": "HSE06, DD-r²SCAN, HISS and r²SCAN"}, "the_hole's_capture_is": {"inverted": "HSE06, DD-r²SCAN, HISS and r²SCAN"}, "range_of_λ_among_the_hybrids_as_percent_of_its_mean": 11}, "atoms_in_HSE06": {"orbital_that_takes_the_carrier": "By Löwdin's projections at x = 0.5 and one k-point, which can make like atoms differ, it has 33% on Si3 (mostly p), 29% on Hf1 (mostly d), 11% on O4 (mostly p) and 6% on O8 (mostly p), and 3% on the half of the atoms that is furthest from the defect.", "bonds_and_near_distances_that_change_most_Å_from_0_to_-1": ["Si4–O4 3.220 → 1.721", "Si3–O4 1.590 → 2.813", "O9–K1 3.558 → 2.977", "O7–K1 2.979 → 3.302", "O6–K1 2.501 → 2.767", "Si4–O11 1.620 → 1.739"], "columns": "atom | place at x = 0, in Å from the defect's middle | move to x = 1, in Å | moments at x = 0 and 1, in μB | Bader charges likewise", "nearest_atoms": ["O1 | -2.38 -0.83 -0.34 | 0.47 0.16 0.28 | 0.00 0.00 | -1.67 -1.68", "O2 | 0.11 -0.36 0.10 | 0.57 0.00 -0.42 | 0.04 0.00 | -1.57 -1.59", "K1 | 1.00 1.85 -0.61 | 0.30 0.08 0.37 | 0.05 0.00 | 0.82 0.83", "Hf1 | 1.95 -0.62 0.93 | 0.39 -0.11 -0.01 | 0.63 0.00 | 2.22 2.60", "Si1 | -1.02 -0.36 -1.00 | 0.30 0.06 -0.05 | 0.01 0.00 | 3.33 3.33", "Si2 | -3.34 -0.18 0.76 | 0.15 0.01 0.00 | 0.00 0.00 | 3.35 3.35", "O3 | 1.57 -2.41 1.66 | -0.26 0.16 -0.02 | 0.03 0.00 | -1.54 -1.54", "O4 | 3.84 -0.35 0.45 | 0.19 -1.09 0.88 | 0.04 0.00 | -1.57 -1.45", "O5 | 1.80 1.16 1.83 | 0.24 -0.29 0.23 | 0.02 0.00 | -1.55 -1.53", "O6 | -1.21 1.17 -1.57 | 0.23 0.04 -0.07 | 0.00 0.00 | -1.68 -1.68", "O7 | 2.07 1.17 -3.31 | -0.11 0.01 -0.08 | 0.01 0.00 | -1.68 -1.68", "O8 | 3.94 1.58 -1.49 | 0.00 0.11 -0.24 | 0.01 0.00 | -1.68 -1.69", "Si3 | 4.50 0.15 -0.91 | -0.37 0.06 -0.04 | 0.04 0.00 | 3.33 1.96", "O9 | 3.73 2.82 1.44 | -0.12 -0.04 -0.03 | 0.00 0.00 | -1.68 -1.68", "O10 | 4.28 -0.89 -2.13 | -0.03 0.02 -0.07 | 0.01 0.00 | -1.68 -1.69", "Si4 | 5.39 -2.16 2.62 | -0.26 0.07 -0.12 | 0.00 0.00 | 3.35 3.36", "O11 | 6.28 -2.85 3.78 | -0.07 0.12 -0.09 | 0.00 0.00 | -1.68 -1.66"]}, "curves_in_HSE06": {"columns": "x | Q in u½Å | the cell's energy in eV above its own minimum, of Hf_Si–K_i(0) | of Hf_Si–K_i(-1). Brackets mark a point that the curve leaves out, as one charge's electrons are changing their state there or before it, and a dash one that wasn't obtained.", "points": ["-0.30 | -3.76 | 2.592 | 4.833", "-0.23 | -2.79 | 1.405 | 3.685", "-0.15 | -1.88 | 0.614 | 2.917", "-0.09 | -1.09 | 0.194 | 2.502", "0.00 | 0.00 | 0.000 | 2.283", "0.10 | 1.24 | 0.199 | 2.386", "0.20 | 2.47 | 0.648 | 2.635", "0.30 | 3.71 | 1.113 | 2.779", "0.40 | 4.95 | 1.458 | 2.668", "0.50 | 6.18 | 1.700 | 2.312", "0.60 | 7.42 | 1.887 | 1.799", "0.70 | 8.65 | 2.040 | 1.220", "0.80 | 9.89 | 2.179 | 0.655", "0.90 | 11.13 | 2.362 | 0.199", "1.00 | 12.36 | 2.716 | 0.000", "1.09 | 13.46 | 3.360 | 0.230", "1.14 | 14.08 | 3.971 | 0.634", "1.20 | 14.79 | 4.985 | 1.443", "1.25 | 15.46 | 6.349 | 2.652"]}, "host_crystal": {"primitive_cell_Å": ["4.9192 0.0000 0.0000", "-2.4596 4.2602 0.0000", "0.0000 0.0000 5.4160"], "supercell_matrix": [[-2, 1, 0], [-2, -3, 0], [2, 1, 2]], "nearest_image_Å": 13, "means_over_directions_in_r²SCAN": {"optical_permittivity": 2.4, "static_permittivity": 4.5, "mean_longitudinal_optical_phonon_meV": 124}, "masses_of_one_band_and_valley_in_HSE06": {"electron": {"density_of_states": 0.49, "harmonic_mean": 0.49}, "hole": {"density_of_states": 4.2, "harmonic_mean": 3.0}}}, "notes_on_the_results": {"notes_with_values_in_HSE06_unless_they_name_another_method": ["Hf_Si–K_i(0) is never the lowest charge (a negative U), by at least 0.43 eV: +1 and -1 are equal at 6.36 eV from the valence band's edge.", "In HSE06, HISS and r²SCAN the bound on the hole's barrier holds only on this straight line. Two parabolas with the mean relaxation energy would cross at under half that height, so a bent path may be far lower.", "In HSE06, DD-r²SCAN, HISS and r²SCAN a curve has a hump between the minima, so the straight line is a poor path, and its barriers, phonon energies and cross-sections may be far off.", "In DD-r²SCAN an atom ended over 0.25 Å from its start, so the values are for another structure than HSE06's.", "A level that involves a strongly relaxed state can depend on the cell. "]}, "run_times": ["HSE06 relaxation and search for lower electronic states in our DFT code, 3 runs (145 atoms): 23 to 37 s each on one H100.", "HSE06 in our DFT code: both charges' relaxations, the points of both curves, and the searches for lower electronic states (145 atoms): 212 s on one H100.", "HSE06 relaxation of the perfect supercell, and band edges in the primitive cell, in our DFT code (144 atoms): 15 s on one H200.", "HSE06 electron–phonon couplings with the band edges in our DFT code (145 atoms): 110 s on one H100.", "DD-r²SCAN in our DFT code: both charges' relaxations, the points of both curves, and the searches for lower electronic states (145 atoms): 340 s on one H100.", "DD-r²SCAN relaxation of the perfect supercell, and band edges in the primitive cell, in our DFT code (144 atoms): 14 s on one H200.", "HISS in our DFT code: both charges' relaxations, the points of both curves, and the searches for lower electronic states (145 atoms): 336 s on one H100.", "HISS relaxation of the perfect supercell, and band edges in the primitive cell, in our DFT code (144 atoms): 24 s on one H200.", "r²SCAN in our DFT code: both charges' relaxations, the points of both curves, and the searches for lower electronic states (145 atoms): 831 s on 32 vCPUs (AMD EPYC 9755).", "r²SCAN relaxation of the perfect supercell, and band edges in the primitive cell, in our DFT code (144 atoms): 10 s on 32 vCPUs (AMD EPYC)."]}